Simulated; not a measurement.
{"formula": "Ca2PdGe2", "space_group": "C2/m", "property": "relaxed structure and formation energy", "method": {"name": "r²SCAN", "program": "dft", "known_error": "On alloys and other crystals with few anions or none in our tests, it missed measured formation enthalpies by 0.05 eV per atom and volumes by 1.5% on average. Its competing phases and elements may have used one too. Put on one zero, their energies agreed within 0.13 meV per atom in nine of ten, but about one magnetic run in fifty ended in another state."}, "notes": ["A learned potential took the relaxation's first steps, and DFT finished it. No distortion of lower symmetry was looked for, except any that an order of spins or orbitals brings, so the crystal may be unstable against one.", "The hull is built from a list of measured and predicted phases of these elements, in the same method. Most of those were relaxed by a learned potential and then loosely by DFT, which in a few left the potential's cell as it was.", "In our tests the cohesive energies of 22 transition metals missed by 0.4 eV per atom on average, and a compound carries its elements' errors in proportion.", "The states at the Fermi level are averaged over about 0.1 eV.", "A label such as Ca1 counts that element's sites, in the structure's order.", "The formation energy is relative to fcc Ca, fcc Pd (ferromagnetic in r²SCAN, unlike the real metal; the moments lower that metal by about 10 meV per Pd atom) and diamond Ge.", "Our list of phases has no other structure of this formula, so none was compared."], "structure": {"cell": {"a": 10.666, "b": 4.404, "c": 10.535, "beta": 118.25}, "sites": [["Ca", "4i", 0.0084, 0, 0.3267], ["Ca", "4i", 0.1886, 0, 0.1107], ["Pd", "4i", 0.2722, 0, 0.6453], ["Ge", "4i", 0.3604, 0, 0.4427], ["Ge", "4i", 0.4851, 0, 0.113]], "relaxed_in": "r²SCAN", "before_relaxation": {"source": "a calculated one from the Open Quantum Materials Database", "space_group": "C2/m", "cell": {"a": 10.736, "b": 4.437, "c": 10.572, "beta": 118.16}, "sites": [["Ca", "4i", 0.0072, 0, 0.3265], ["Ca", "4i", 0.1883, 0, 0.1102], ["Pd", "4i", 0.2726, 0, 0.6464], ["Ge", "4i", 0.3596, 0, 0.4431], ["Ge", "4i", 0.4848, 0, 0.1138]]}}, "values": {"formation_energy_eV_per_atom": -0.798, "energy_above_hull_meV_per_atom": 4, "cohesive_energy_eV_per_atom": 4.0, "band_gap_eV": 0.0, "states_at_fermi_level_per_eV_per_atom": 0.35, "unenhanced_sommerfeld_coefficient_mJ_per_K2_per_mol_of_atoms": 0.83, "density_g_per_cm3": 5.06, "volume_Å3_per_atom": 21.8, "magnetic_order": "none", "dimensions_of_bonding": 3, "is_polar": false, "nearest_neighbours_Å": {"Pd–Ge": 2.54, "Ge–Ge": 2.55, "Ca–Ge": 3.07}, "neighbours": {"Ca1": "7 Ge at 3.07 to 3.35 Å, 4 Pd (2 at 3.12, 1 at 3.14 and 1 at 3.20 Å) and 4 Ca (1 at 3.61, 1 at 3.74 and 2 at 3.78 Å)", "Ca2": "6 Ge at 3.09 to 3.15 Å, 2 Pd at 3.26 Å and 6 Ca at 3.57 to 3.86 Å", "Pd": "4 Ge (2 at 2.54, 1 at 2.64 and 1 at 2.71 Å) and 6 Ca at 3.12 to 3.26 Å", "Ge1": "3 Pd (2 at 2.54 and 1 at 2.71 Å), 1 Ge at 2.63 Å and 6 Ca at 3.08 to 3.35 Å", "Ge2": "1 Ge at 2.55 Å, 1 Pd at 2.64 Å (Ge–Ge–Pd 114°) and 7 Ca at 3.07 to 3.15 Å"}, "shortest_distances_of_other_pairs_Å": {"Pd–Pd": 3.62}, "lowest_mixture_of_other_formulas": [{"formula": "CaPdGe", "space_group": "Imm2", "share_of_atoms": 0.6, "formation_energy_eV_per_atom": -0.832, "structure_is_from": "OQMD"}, {"formula": "CaGe", "space_group": "Cmcm", "share_of_atoms": 0.4, "formation_energy_eV_per_atom": -0.757, "structure_is_from": "the Materials Project"}], "energy_above_that_mixture_meV_per_atom": 4}, "notes_on_the_results": {"notes": ["The relaxed crystal is itself among the listed phases, one from OQMD.", "No lower state came from starting with parallel or opposed spins."]}, "run_times": {"relaxation_and_ground_state": ["The learned potential PET-MAD, first guess at the structure, which DFT may not use (10 atoms): 13 s on 4 vCPUs (AMD EPYC).", "r²SCAN single point, 4 runs (10 atoms): from 11 s (162 k-points, light settings) to 17 s (50 k-points, spin-polarised) on 4 vCPUs, summing to 56 s.", "r²SCAN single point, 8 runs: from 10 s (10 atoms, 192 k-points, spin-polarised, light settings) to 22 s (20 atoms, 96 k-points, spin-polarised, light settings) on 16 vCPUs (AMD EPYC), summing to 2.0 min.", "r²SCAN relaxation (10 atoms, 200 k-points, 5 steps): 15 s on 16 vCPUs (AMD EPYC).", "r²SCAN single point with band energies (10 atoms, 240 k-points, bands at 278 k-points): 21 s on 16 vCPUs (AMD EPYC).", "Together these used 46 vCPU-minutes."]}}